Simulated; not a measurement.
{"property": "migration barrier of a dopant or an impurity", "host": "Ge", "host_structure": "diamond-cubic", "guest": "N", "defect": "interstitial N", "charge": -1, "unpaired_electrons": 0, "choice_of_charge": "A rough first look in r²SCAN tried the charges +3, +1, 0 and −1, and set aside +3, for which it had no lowest form that held its carriers. This one was taken as the lowest of the rest over part of the gap. It needn't be the stable one at a given Fermi level.", "definition": "The highest point of the lowest path that was found on which the guest can travel without end in at least one direction, counted from the defect's lowest form (a form is a relaxed local minimum), at a fixed charge and spin. As for diffusion in equilibrium, the path needn't pass through that form, though a guest that starts there has to get out of it first. The guest may take a host atom's site while that atom stays beside it (within 3.3 Å for the lowest form, unless the path has a lower one, and about 4.7 Å on the way, or 0.3 Å more in the larger cell). It leaves out the energy to form the defect, and any trapping at others.", "method": "Plane-wave PAW DFT in our DFT code, on the host's r²SCAN lattice, with the supercell fixed and all atoms free. Forms were relaxed from many starts and joined by climbing-image elastic bands, in r²SCAN at 420 eV, in 64 sites with 2×2×2 k-points. The search then went on from its low forms and hops in 216 sites with one mean-value k-point. In all it took 54 relaxations and 55 bands in r²SCAN. r²SCAN's barrier is from single points on the deciding structures, at 520 eV with 2×2×2 k-points. HSE06's adds to each of those the change from r²SCAN to HSE06 in the 64-site cell, where both relaxed the forms and the bands. HSE06 had no search of its own. The barrier has no spin polarisation. Single points at 420 eV, with the searches' k-points, then tested the lowest form and the highest saddle against r²SCAN's triplet and, if that lay under 2.5 eV above, against a start with opposite spins. Warnings about magnetism can come from those. A charged cell has a uniform background, and no correction, which would nearly cancel in a barrier. There is no zero-point, thermal, spin–orbit or added dispersion term.", "known_errors": "Against measured barriers of interstitials, r²SCAN missed 13 in covalent semiconductors, mostly silicon, by 0.11 eV on average (at worst 0.75 too low); 5 of H, Li and He in TiO₂, SnO₂ and In₂O₃ by 0.42 eV on average (at worst 1.15 too low); and 10 loosely measured ones, most in nitrides, by 0.43 eV on average (at worst 1.15 too low). HSE06 did about as well. None was of a halogen or in HfO₂, ZrO₂ or Al₂O₃, and a measured barrier can include trapping or be along a harder direction. The search can miss a lower form or path. A second one, with other random starts and twice the effort, moved 3 of 97 barriers by over 0.1 eV. VASP, on the same structures, came within 0.02 eV of 18 r²SCAN barriers of closed-shell defects in hosts with a gap, on average, and 0.11 at worst.", "doubts": ["Some of these results are doubtful; see the notes after them."], "migration_barrier_eV": {"r2SCAN": 0.64, "HSE06": 0.76}, "r2SCAN_barrier_is_for_travel": "in all three dimensions", "directions": {"about": "These are r²SCAN's as relaxed, and those by extent count from form A. Directions and planes are in the conventional cell, and stand for their equivalents, which together may span more dimensions than one path does. All but the lowest had a lighter search, and so are upper bounds.", "r2SCAN_barriers_by_extent_of_travel_eV": {"in all three dimensions": 0.64}}, "path": {"about": "Structures and energies here are r²SCAN's as relaxed, before the final single points, and energies count from form A. A letter stands for all of a form's copies by symmetry, and a hop may be taken either way. Up to five of the lowest forms are listed, with those on the path. Other atoms than those named may lie well off their sites. A hop's end can differ from its form's energy, since with few k-points the copies do, and since nearly alike structures count as one form.", "forms": {"A": {"r2SCAN_energy_eV": 0.0, "is": "N between the sites. Nearest to the guest are 2 Ge at 1.77 Å."}, "B": {"r2SCAN_energy_eV": 0.31, "is": "N between the sites. Nearest to the guest are 3 Ge at 1.86 to 1.88 Å."}, "C": {"r2SCAN_energy_eV": 1.97, "is": "N between the sites. Nearest to the guest are 3 Ge at 1.94 Å."}}, "hops": [{"hop": 1, "between": ["A", "A"], "largest_moves": "N by 1.1 Å", "r2SCAN_energies_along_it_eV": [0.24, 0.33, 0.44, 0.64, 0.41, 0.19, 0.04], "is_the_highest": true}, {"hop": 2, "between": ["A", "A"], "largest_moves": "N by 0.9 Å", "r2SCAN_energies_along_it_eV": [0.0, 0.01, 0.02, 0.03, 0.04]}], "a_sequence_of_hops_that_repeats": [1, 2], "at_the_highest_saddle": "Nearest to the guest are 3 Ge at 1.82 to 1.88 Å."}, "r2SCAN_as_relaxed_by_sites_in_the_supercell_eV": {"64": 0.67, "216": 0.65, "64, for the larger cell's form and saddle": 0.67}, "structures": {"about": "The cells are the host's r²SCAN ones. The atoms are those within 4.5 Å of the guest, in Å from it, as r²SCAN relaxed them. The saddle needn't lie beside the lowest form.", "space_group": "Fd-3m (227)", "conventional_cell_ang": [[5.675, 0.0, 0.0], [0.0, 5.675, 0.0], [0.0, 0.0, 5.675]], "supercell_ang": [[0.0, -17.025, 0.0], [-17.025, 0.0, 0.0], [0.0, 0.0, -17.025]], "lowest_form": ["N 0.00 0.00 0.00", "Ge 0.37 0.91 1.48", "Ge -1.47 -0.92 -0.36", "Ge 0.01 -2.30 -1.65", "Ge 1.67 2.29 0.00", "Ge 1.46 -0.73 -2.86", "Ge 2.88 0.72 -1.45", "Ge -2.86 0.66 -1.57", "Ge 1.58 -0.67 2.86", "Ge -1.32 2.13 2.77", "Ge -2.76 -2.15 1.33", "Ge -1.33 2.08 -2.87", "Ge 2.88 -2.10 1.34", "Ge 0.11 3.52 -1.46", "Ge 1.47 -3.53 -0.10", "Ge 0.08 0.69 -4.32", "Ge 4.33 -0.70 -0.07"], "highest_saddle": ["N 0.00 0.00 0.00", "Ge -0.04 0.04 1.82", "Ge 1.26 -1.26 -0.58", "Ge -1.26 1.26 -0.59", "Ge 0.06 2.88 -1.83", "Ge -2.88 -0.06 -1.83", "Ge 2.89 0.05 -1.82", "Ge -0.05 -2.89 -1.82", "Ge -1.53 -1.54 2.76", "Ge 1.54 1.53 2.76", "Ge 1.46 1.45 -3.23", "Ge -1.45 -1.46 -3.23", "Ge -2.61 2.61 1.10", "Ge 2.65 -2.65 1.09", "Ge 2.83 2.83 1.11", "Ge -2.83 -2.83 1.11", "Ge 1.42 4.25 -0.32", "Ge -4.25 -1.42 -0.32", "Ge 4.26 1.42 -0.31", "Ge -1.42 -4.26 -0.31"]}, "notes_on_the_results": {"doubts": ["At the lowest form or the saddle a carrier is only weakly bound, and spreads over much of the supercell."]}, "warnings_in_any_run_including_those_set_aside": {"cutoff_below_recommended": "The cutoff of 420 eV is below the recommended 500 eV.", "barrier_in_doubt": "The path is highest at an end point, so it has no barrier, to the accuracy of force_tolerance.", "neb_end_point": "The last end point has a residual force of 0.112 eV/Å, so the barrier from this end point is underestimated.", "lost_moment": "An atom or the cell lost its initial magnetic moment.", "gap_may_close": "The band gap may be spurious or overestimated because this calculation uses exact exchange with too few k-points."}, "run_times": ["a first look at one charge, with several r²SCAN relaxations side by side, in our DFT code (65 atoms): 830 s on 16 vCPUs (AMD EPYC).", "a stretch of the search, which is many r²SCAN relaxations and elastic bands, in our DFT code, 4 runs (65 atoms): 3,437 to 6,629 s each on 16 vCPUs (AMD EPYC).", "r²SCAN single point, in our DFT code, 2 runs (65 atoms): 81 to 115 s each on 16 vCPUs (AMD EPYC).", "a stretch of the search, which is many r²SCAN relaxations and elastic bands, in our DFT code, 3 runs (217 atoms): 1,307 to 7,153 s each on 32 vCPUs (AMD EPYC).", "r²SCAN single point, at the higher cutoff and on the finer mesh, in our DFT code, 3 runs (217 atoms): 476 to 608 s each on 16 vCPUs (AMD EPYC).", "relaxations in r²SCAN and then in HSE06, in our DFT code (65 atoms): 379 s on 16 vCPUs (AMD EPYC).", "elastic bands in r²SCAN and then in HSE06, with their ends' relaxations, in our DFT code, 2 runs (65 atoms): 3,255 to 3,487 s each on 16 vCPUs (AMD EPYC).", "HSE06 single point, in our DFT code (65 atoms): 276 s on 16 vCPUs (AMD EPYC).", "r²SCAN single points that test a closed shell against spin-polarised states, in our DFT code (217 atoms): 825 s on 32 vCPUs (AMD EPYC).", "r²SCAN and HSE06 single points that test a closed shell against spin-polarised states, in our DFT code, 2 runs (65 atoms): 2,486 to 2,967 s each on 16 vCPUs (AMD EPYC).", "r²SCAN and HSE06 single points that test a closed shell against spin-polarised states, in our DFT code, 2 runs (65 atoms): 1,394 to 1,562 s each on 32 vCPUs (AMD EPYC)."]}